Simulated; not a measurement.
{"formula": "La3S4", "space_group": "I-43d", "property": "the elastic constants, and the bulk, shear and Young's moduli", "method": {"name": "small strains, starting from the crystal as relaxed in RPBE", "program": "our DFT code", "run_in": "RPBE", "as_run": ["Our DFT code strained the relaxed crystal, in RPBE."], "in_general": "The cell is strained slightly along each independent direction, its atoms are relaxed, and the elastic constants are read from the stresses, in the ground state's own method and magnetic order. The moduli are Hill's means for a dense polycrystal at 0 K. They say how a perfect crystal gives at first, and nothing of when it yields or breaks. Our DFT code, VASP or ABINIT gives the forces and stresses, and our own scripts fit the constants to them. Outside our DFT code they also relax the atoms, and they correct VASP's stress for its cutoff."}, "notes": ["Our DFT code strained the relaxed crystal, in RPBE."], "caution": "Some of these results are doubtful; see the notes after them.", "values": {"bulk_modulus_in_GPa": null, "shear_modulus_in_GPa": null, "Young's_modulus_in_GPa": null}, "structure": {"cell": {"a": 8.832}, "sites": [["La", "12a", 0.375, 0, 0.25], ["S", "16c", 0.0739, 0.0739, 0.0739]], "relaxed_in": "RPBE", "starting_structure": "a measured one from the Crystallography Open Database"}, "notes_on_the_results": {"notes": ["Stiffness: no reliable result. A strain moves atoms by up to 0.12 Å, and the stresses aren't linear in the strain, so they give no reliable elastic constants. With strains of half the size, the fit gives a shear modulus of 14.5 GPa, against 17.3. An equal strain along every axis, which keeps the symmetry, gives a bulk modulus of 65.4 GPa, and the fitted constants give 63.7 for that strain.", "A linear fit to the stresses all the same gives, in GPa, C₁₁ = 80.8, C₁₂ = 55.1, C₄₄ = 21.1 (atoms relaxed under strains of about 2%). Hill's mean of those gives a bulk modulus of 63.7 GPa and a shear modulus of 17.3 GPa. These numbers may be far off, and don't count as results."]}, "run_times": {"this_calculation": ["Our DFT code, RPBE relaxation in a fixed cell for the elastic constants, 7 runs (14 atoms, 9×9×9 k-mesh): from 4 s (1 step) to 3.5 min (9 steps) on 16 vCPUs, summing to 8.7 min.", "Our DFT code, RPBE single point for the elastic constants (14 atoms, 9×9×9 k-mesh): 14 s on 4 vCPUs (AMD EPYC).", "Together these used 2.3 vCPU-hours."]}}